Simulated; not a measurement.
{"formula": "BaAg2GeSe2S2", "space_group": "C2", "property": "band gap", "method": {"name": "HSE06, without phonons or spin–orbit coupling, but for the values that name the coupling", "program": "dft", "known_error": "In our tests on 80 compounds of Cu or Ag, HSE06 missed the measured gap by 0.35 eV on average, and was usually too narrow."}, "notes": ["Coordinates of k are in the reciprocal axes of the conventional cell."], "structure": {"cell": {"a": 9.76, "b": 8.09, "c": 6.895, "beta": 133.08}, "sites": [["Ag", "2a", 0, 0, 0], ["Ag", "2a", 0, 0.3772, 0], ["Ba", "2b", 0, 0.7031, 0.5], ["Ge", "2b", 0, 0.212, 0.5], ["Se", "4c", 0.1964, 0.0455, 0.8846], ["S", "4c", 0.1829, 0.3656, 0.489]], "relaxed_in": "r²SCAN+rVV10", "starting_structure": "a calculated one from the Open Quantum Materials Database"}, "values": {"band_gap_eV": 1.33, "gap_type": "indirect, but nearly direct", "valence_top_at": "zone-boundary point k = (0, 1, 0)", "conduction_bottom_at": "Γ", "least_direct_gap_eV": 1.36, "least_direct_gap_at": "zone-boundary point k = (0, 1, 0)", "band_gap_with_spin_orbit_eV": 1.33}, "ground_state": {"method": "r²SCAN+rVV10", "program": "dft", "energy_above_hull_meV_per_atom": 4, "band_gap_eV": 0.75, "magnetic_order": "none"}, "notes_on_the_results": {"notes": ["Spin–orbit coupling doesn't change the gap in r²SCAN on this structure, and so is taken not to change HSE06's."]}, "run_times": {"this_property": ["HSE06 single point with band energies (8 atoms, 100 k-points, bands at 1 k-point): 22 s on 16 vCPUs (AMD EPYC).", "r²SCAN single point, 2 runs (8 atoms): 13 s (60 k-points) and 22 s (192 k-points) on 4 vCPUs (AMD EPYC).", "r²SCAN single point with band energies (8 atoms, 5×5×5 k-mesh, bands at 168 k-points): 13 s on 16 vCPUs (AMD EPYC).", "r²SCAN single point with band energies (8 atoms, 5×5×5 k-mesh, bands at 10 k-points): 19 s on 4 vCPUs (AMD EPYC).", "r²SCAN+SOC single point with band energies (8 atoms, 72 k-points, with a search for the band edges over many further k-points): 39 s on 16 vCPUs (AMD EPYC).", "Together these used 23 vCPU-minutes.", "Of these, the runs added for a study of the band edges with spin–orbit coupling (methods run: r²SCAN, r²SCAN+SOC) used 17 vCPU-minutes.", "A calculation may also rest on runs that weren't added for it."]}}